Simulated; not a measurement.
{"step": "Co(iPr-amd)2* → Co(CH3CH(CH3)NC(CH3)NC(CH3)CH3)(iPr-amd)* + H*", "covered_by": "N(CH3)2*, 3 in the cell, or 1.9 a nm²", "abbreviations": {"iPr-amd": "N,N'-diisopropylacetamidinate, C8H17N2"}, "face": "CoSi(100)", "about": "Part of a network of reactions for the thermal atomic layer deposition of CoSi on itself. The slab was cut from the crystal at rev-vdW-DF2's lattice (a = 4.419 Å), and is 7.5 Å thick, with its lowest 50% of atoms held and Co and Si outermost. In rev-vdW-DF2 it had the lowest surface energy, by only 1 to 3%, of 29 endings of 6 low-index faces that aren't polar, each in its smallest cell, at chemical potentials midway between those of the film's equilibria with its two neighbouring solids. In rev-vdW-DF2's tests of this slab with Cl, CO and an adatom, a finer k-mesh than the energies' moved an energy of adsorption by up to 0.008 eV (0.5%), a wider cell (where the site was the same) by 0.005 eV (0.3%), and more held layers by 0.01 eV (0.7%), where the percentages are of those energies' mean size. The clean slab has no moment in rev-vdW-DF2, but r²SCAN+rVV10 has a magnetic state that is 20 meV an atom lower, which isn't used.", "method": "Plane-wave PAW DFT in our DFT code. rev-vdW-DF2 made the structures and vibrations, from starts that learned potentials proposed, and r²SCAN+rVV10, optB88-vdW and RPBE are single points on those structures. optB88-vdW is close kin to rev-vdW-DF2, so their agreement shows little. RPBE has no dispersion, so it binds large fragments too weakly, to the slab and to each other. A star marks what is adsorbed. Energies are electronic, with no zero-point energy unless they say so. PET-MAD ran with D3 dispersion. The slab is Co64Si64, with its lowest 64 atoms held, in a cell of 1.56 nm² by 27.5 Å, with a dipole correction. Its k-mesh is 2×2 shifted for structures and 2×2 shifted for energies, which are extrapolated from a Gaussian smearing of 0.2 eV. Each energy had a search for lower electronic states. rev-vdW-DF2's also tested for a magnet, and the other methods have spin only where it found one. In a bond or a structure the slab's atoms are marked (s) and the layer's (l), and z is from the slab's highest atom under the layer alone. Atoms count as bonded within 1.22 times the sum of their covalent radii plus 0.1 Å, and hollows of different stacking aren't told apart. Wavenumbers are with the slab held still, so by the reduced mass the stretch of a bond to one of its atoms is too low, by up to about half where that atom is much the lighter. The layer is held still too, so the stretch of a heavy atom's bond to one of its light atoms can be several times too low. The layer's copies are spectators, and whatever the equation names is added to them. Every structure has that same count, which stay whole on the slab but are arranged anew, and its energy is taken against the layer alone, as its own search arranged it, which needn't be the lowest way. What is added can squeeze the spectators into the rest of a small cell, which can cost more than on a wide face at this coverage. Only a metal atom that is added, bare or in a complex, may bond to spectators, and not if one of its ligands is their like. Any other bond to one counts as another species, and so as another step. Whether such a layer would form, or last at a process's temperature, isn't tested here. Each reactant and product is at its lowest found, in a cell of its own with the whole layer. But Co(iPr-amd)2* was sought by landing the free molecule, so a lower form may lie behind a barrier. A path may pass through such a form, and the values still count from the given one.", "the_layer_alone_in_rev-vdW-DF2": {"copies_by_their_bonds": {"N to 1 Co and 1 Si": 3}}, "search": "The learned potential PET-MAD began 18 scans and 40 guesses with the bonds half made, tried tops in 64 further arrangements of the spectators, and refined the lowest. Another search began from a low pose of Co(iPr-amd)2* that DFT had relaxed, and DFT also tried pulling that apart. DFT tried only the lowest few paths, and a lower one may exist. Moves between sites, of the spectators too, are taken to be faster than the step.", "known_errors": ["Against 15 barriers of small molecules on Ru, Rh, Ir and NiAl, derived from measurements (three are those of functionals that match molecular beams, one of them RPBE), the mean absolute error was 0.41 eV (46% of the mean size) in rev-vdW-DF2, 0.50 (55%) in r²SCAN+rVV10, 0.35 (39%) in optB88-vdW and 0.16 (18%) in RPBE. On average rev-vdW-DF2 put the 7 from the gas 0.56 eV (77%) too low, the 5 splittings on the surface 0.29 eV (31%) too low and the 3 recombinations 0.28 eV (22%) too high. In rev-vdW-DF2, 29 differences between them of over 0.2 eV (0.87 on average) were 58% off, and 86% had the right sign. So rev-vdW-DF2 missed our pass mark (0.2 eV and 25%, with differences under 50% off and 85% right in sign). RPBE met it. Trends between faces are barely tested. No measured case had a halogen, a precursor or a large ligand, or was on Mo or a silicide.", "In all 26 whole reactions that were checked against tabulated enthalpies (of metal halides, carbonyls and RuO₄), all four methods put the way from the gaseous precursor to the film too far uphill, by a mean 1.6 to 1.9 eV a molecule (47% to 57% of the mean size). Their spread doesn't show this error, and how it's shared among the steps is unknown.", "That check is of clean faces. Among spectators only two values were checked, water's binding among O on Ru and CO's barrier to burning among O on Rh (with 0.44 of a layer, against the measured 0.5), and the mean absolute error was 0.18 eV (20% of the mean size) in rev-vdW-DF2, 0.33 (37%) in r²SCAN+rVV10, 0.18 (21%) in optB88-vdW and 0.27 (30%) in RPBE. These are too few for a pass.", "A lower arrangement may exist. A fragment that is no step's reactant has seldom had such a start.", "Of 161 random states and tops on covered faces, a search twice as long from another seed found one lower by over 0.1 eV for 29 (18%), by 1.12 eV at most, and only a higher one for 25. It found one for 1 of the 2 that had none.", "In 14 random cases with no spin in the narrower cells, VASP's r²SCAN+rVV10 gave the saddles' heights over their two ends within 0.008 eV of this program's on average (1.0% of their mean size), and 0.04 eV at worst."], "outcome": "On the lowest proposed path DFT couldn't converge this step's saddle, so the barrier is only an estimate, which may be too high or too low. The top is no stationary point: DFT relaxed it with its reacting coordinates held where PET-MAD's path was highest, and with springs on any other bond within the adsorbate that was about to part. ", "top_above_the_reactants_eV": {"clean": {"rev-vdW-DF2": 0.78, "r²SCAN+rVV10": 0.84, "optB88-vdW": 0.83, "RPBE": 0.84}}, "top_above_the_free_molecule_eV": {"clean": {"rev-vdW-DF2": -3.57, "r²SCAN+rVV10": -3.15, "optB88-vdW": -3.6, "RPBE": 0.58}}, "entrance": "PET-MAD pressed the molecule through the layer onto the slab and lifted it off in several ways, and DFT relaxed only the highest point of the lowest one or two, with the height of its centre held and springs that keep its bonds from stretching far, which can raise it. A point whose layer then moved by over 0.8 Å is passed over, so the easiest way in may be lower. It lay 3.4 Å from the slab, and at -0.48 eV against the free molecule in rev-vdW-DF2. So no clear barrier over the gas was seen, but the potential may hide one further in. The layer moved by up to 0.5 Å in that relaxation, so a point further in may lie higher.", "in_rev-vdW-DF2": {"apart": {"Co(iPr-amd)2*": "Co to 3 Co and 2 Si; N to 1 Si; N to 1 Co (×2)"}, "at_the_top": {"bonds_to_the_slab_Å": {"Co1–Si(s)": [2.28, 2.29], "Co1–Co(s)": [2.63, 2.67, 2.69], "N7–Si(s)": [1.82], "C8–Co(s)": [2.29], "H9–Co(s)": [1.47], "N18–Co(s)": [2.04], "N45–Co(s)": [1.98]}, "own_bonds_Å": {"C2–C6": 1.51, "C6–N7": 1.34, "N7–C8": 1.47, "C8–C10": 1.53, "C8–C14": 1.52, "Co1–N18": 2.19, "C6–N18": 1.36, "N18–C19": 1.5, "C19–C21": 1.52, "C19–C25": 1.53, "C29–C33": 1.52, "Co1–N34": 1.98, "C33–N34": 1.33, "N34–C35": 1.48, "C35–C37": 1.54, "C35–C41": 1.55, "C33–N45": 1.34, "N45–C46": 1.48, "C46–C48": 1.55, "C46–C52": 1.54}, "bader_charge_e": -1.22, "bader_charges_e": {"Co1": 0.24, "C2": 0.02, "C6": 0.93, "N7": -1.41, "C8": 0.22, "C10": 0.03, "C14": 0.02, "N18": -1.04, "C19": 0.32, "C21": -0.01, "C25": 0.01, "C29": 0.01, "C33": 1.0, "N34": -1.09, "C35": 0.34, "C37": 0.02, "C41": 0.01, "N45": -1.07, "C46": 0.32, "C48": 0.01, "C52": 0.0}, "work_function_eV": {"the_layer_alone": 3.86, "with_it": 3.04}, "moment_of_the_cell_μB": 1.32, "wavenumbers_cm-1": "660i 63 78 87 109 114 131 138 142 148 151 155 159 169 173 185 191 197 206 210 224 225 238 246 253 255 265 271 276 289 298 301 315 319 331 339 355 363 368 380 405 409 429 442 447 460 468 489 491 512 518 564 589 613 621 674 714 778 789 794 820 850 887 894 905 907 917 923 925 935 938 940 981 982 992 1001 1005 1015 1024 1065 1074 1085 1105 1107 1117 1121 1125 1125 1149 1162 1168 1290 1296 1299 1307 1311 1326 1332 1338 1341 1344 1348 1348 1353 1360 1362 1365 1366 1389 1397 1407 1414 1416 1419 1421 1426 1428 1434 1437 1438 1443 1443 1446 1450 1453 1458 1464 1465 1469 1478 1493 2100 2825 2894 2899 2915 2917 2923 2937 2942 2947 2949 2969 2972 2980 2983 2985 2997 2998 3001 3005 3009 3014 3022 3023 3025 3028 3034 3043 3047 3074 3078 3092 3150 3154", "to_the_nearest_spectators_Å": ["H12–H(l) 1.92", "H30–H(l) 1.97", "N7–H(l) 2.36"]}}, "notes": ["Each method takes the free molecule at its own lowest spin, with 1 unpaired electron in rev-vdW-DF2, but 3 in r²SCAN+rVV10 and 3 in RPBE. On the surface they all began from rev-vdW-DF2's spin, so one that favours another may bind it too weakly, by up to several tenths of an eV.", "In RPBE the reactant lies above the free molecule at this structure, so barriers and rates from that state mean little there."], "doubts": ["Some of these results are doubtful; see the notes after them."], "notes_on_the_results": {"doubts": ["Co(iPr-amd)2* has a moment, but r²SCAN+rVV10 would make the whole slab a magnet. So that method ran without spin, and its energy includes rev-vdW-DF2's change with spin, of -0.04 eV.", "Co(iPr-amd)2* on the clean face has a moment, but r²SCAN+rVV10 would make the whole slab a magnet. So that method ran without spin, and its energy includes rev-vdW-DF2's change with spin, of -0.08 eV.", "The top has a moment, but r²SCAN+rVV10 would make the whole slab a magnet. So that method ran without spin, and its energy includes rev-vdW-DF2's change with spin, of -0.06 eV.", "The clean face's top has a moment, but r²SCAN+rVV10 would make the whole slab a magnet. So that method ran without spin, and its energy includes rev-vdW-DF2's change with spin, of -0.00 eV.", "Another path has a saddle in rev-vdW-DF2, at +1.10 eV from this top."]}, "run_times": ["a search for a fragment's layers with the learned potential PET-MAD (218 atoms): 4,322 s on 16 vCPUs (AMD EPYC).", "anneals by molecular dynamics, and relaxations with a learned potential, and not DFT (155 atoms): 152 s on one shared H100.", "relaxations with a learned potential, and not DFT (155 atoms): 2 s on one shared H100.", "rev-vdW-DF2 relaxation of a slab in our DFT code, 4 runs (155 atoms): 163 to 366 s each on 16 vCPUs (AMD EPYC, Intel Xeon).", "rev-vdW-DF2 single point on a slab in our DFT code, with a search for lower electronic states, 5 runs (155 to 210 atoms): 54 to 2,830 s each on 16 vCPUs (AMD EPYC, AMD EPYC 9755, Intel Xeon).", "a search for a fragment's poses with the learned potential PET-MAD (183 atoms): 3,096 s on 16 vCPUs (AMD EPYC).", "a search for a step's saddles with the learned potential PET-MAD, 3 runs (183 to 210 atoms): 3,241 to 5,812 s each on 16 vCPUs (AMD EPYC, Intel Xeon).", "a search for a fragment's poses among spectators with the learned potential PET-MAD (210 atoms): 3,593 s on 16 vCPUs (AMD EPYC).", "rev-vdW-DF2 search for a saddle and its ends in our DFT code, with the learned potential PET-MAD choosing the steps, 3 runs (210 atoms): 7,880 to 17,585 s each on 16 vCPUs (AMD EPYC, Intel Xeon).", "r²SCAN+rVV10 single point on a slab in our DFT code, with a search for lower electronic states, 2 runs (155 to 210 atoms): 503 to 729 s each on 16 vCPUs (AMD EPYC 9755, Intel Xeon).", "optB88-vdW single point on a slab in our DFT code, with a search for lower electronic states, 2 runs (155 to 210 atoms): 67 to 2,313 s each on 16 vCPUs (AMD EPYC, AMD EPYC 9755).", "RPBE single point on a slab in our DFT code, with a search for lower electronic states, 2 runs (155 to 210 atoms): 42 to 1,342 s each on 16 vCPUs (AMD EPYC, AMD EPYC 9755).", "rev-vdW-DF2 force constants of an adsorbate by finite differences in our DFT code, 10 runs (210 atoms): 1,836 to 3,918 s each on 16 vCPUs (AMD EPYC, Intel Xeon)."]}